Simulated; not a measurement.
{"formula": "CuAg7", "space_group": "R-3m", "property": "optical response and colour of a metal", "method": {"name": "r²SCAN", "program": "dft", "known_error": "In our tests on 21 metals, its reflectance near 633 nm missed the measured one by 4 percentage points in the median, but by 19 to 28 in copper, TiN and AuAl₂, and in an earlier test by 38 in VN."}, "notes": ["The spectrum is that of independent particles, without local fields or spin–orbit coupling. The free electrons' damping isn't calculated, but taken as 0.1 eV. The transitions between bands are smeared by 0.1 eV, and their lifetimes, which would smooth peaks and dips, are left out.", "A reflectance is a flat surface's at normal incidence, and the colour is that of its mirror reflection in daylight. They and ε are means over polarisations. The film is free-standing and has that mean ε, and the sunlight is AM1.5G. The sphere is far smaller than the wavelength, and a value for a range is a mean over photon energy.", "r²SCAN puts the filled d bands of Ag too high, so any transitions from them begin too low, in a true metal by some tenths of an eV.", "The lowest plasmon is taken as the first energy at which ε₁ rises through zero with an ε₂ under 2, or under 5 if that zero is sharp. The strongest peak of energy loss can lie far higher."], "structure": {"cell": {"a": 2.878, "c": 55.514}, "sites": [["Cu", "3a", 0, 0, 0], ["Ag", "3b", 0, 0, 0.5], ["Ag", "6c", 0, 0, 0.1237], ["Ag", "6c", 0, 0, 0.2526], ["Ag", "6c", 0, 0, 0.3711]], "relaxed_in": "r²SCAN", "starting_structure": "a calculated one from the Open Quantum Materials Database"}, "values": {"unscreened_plasma_energy_of_free_electrons_eV": 9.07, "least_unscreened_plasma_energy_over_polarisations_eV": 8.92, "polarisation_of_plasmon_and_onset": "none, as they are those of the mean ε", "lowest_plasmon_eV": 7.16, "interband_onset_eV": null, "reflectance_percent": {"450 nm": 77, "550 nm": 90, "633 nm": 95, "650 nm": 96}, "permittivity_at_633_nm": {"ε1": -16, "ε2": 1.6}, "interband_ε2": {"0.5 eV": 7.8, "0.75 eV": 2.2, "1 eV": 0.72, "1.25 eV": 0.4, "1.5 eV": 0.24, "2 eV": 0.62, "3 eV": 1.5, "5 eV": 4.2}, "plasmonic_quality_−ε1/ε2_at_633_nm": 10, "colour_CIELAB": {"L*": 96, "a*": -1, "b*": 9, "C*": 9}, "sunlight_absorbed_by_an_opaque_piece_percent": 10, "daylight_through_a_10_nm_film_percent": 58, "width_of_hyperbolic_range_eV": 0.0, "absorption_of_a_small_sphere_in_water_um2_per_um3": {"400 to 700 nm": 50, "700 to 1350 nm": 0.41}, "mean_interband_ε2_from_800_to_2500_nm": 1.6}, "ground_state": {"method": "r²SCAN", "program": "dft", "energy_above_hull_meV_per_atom": 43, "magnetic_order": "none"}, "notes_on_the_results": {"notes": ["The free electrons' plasma energy is 9.07 eV (9.1 across c and 8.9 along c). The mean ε₁ first rises through zero at 3.39 eV, but with an ε₂ of 2.7 that is too damped to count as a plasmon. With such a loss a zero counts only if its width is under a fifth of its energy, and this one's width is 0.83 eV. The lowest zero that is sharp, or has little loss, is the plasmon at 7.16 eV. By axis, the lowest plasmons are: 7.18 eV (a zero at 3.36 eV is too damped) across c and none under 8 eV (a zero at 3.49 eV is too damped) along c.", "Up to 8 eV, the mean ε₂ of the transitions between bands has a local peak of 6.0 at 4.0 eV. It is already over 1 at 0.3 eV, the lowest energy that is looked at, so no onset is given. But it falls under 1 higher up. Counting only energies below 5 eV, it stays there longest from 0.92 eV, and that stretch ends at 2.10 eV. A clear window, in which it stays under 1 just above the plasmon, is looked for only where the plasmon lies under 5 eV.", "Between 0.5 and 5 eV, a small sphere of it in water absorbs with its most prominent peak at 3.00 eV, where its cross-section for each volume is 172 μm² per μm³ and ε is −3.6 + 1.8i for the polarisation that absorbs most. The sphere's plasmon needs ε₁ near −3.5 and a small ε₂.", "From 3.36 eV to 3.48 eV, ε₁ is negative for one polarisation and positive for another. But to count as hyperbolic it has to be larger in size than ε₂ in both, and no such range is 0.05 eV wide. Within that stretch it comes nearest at 3.42 eV, where ε is 0.42 + 3.0i across c and −0.34 + 2.7i along c.", "The remaining notes are on the crystal's structure and ground state.", "Another structure of this formula, one from OQMD in space group P4/mmm, lies 10 meV per atom below the crystal."]}, "run_times": {"this_property": ["r²SCAN single point with independent-particle optics (8 atoms, 512 k-points, 120 bands, k·p interpolation between the k-points): 2.1 min on 4 vCPUs (Intel Xeon)."]}}